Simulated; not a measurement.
{"title": "A matched pair for the selective deposition of HfO₂: Hf(NMe₂)₄, with SiMe₂(C₂H₄CF₃)(NMe₂) as the inhibitor, on W(110) and on Si₃N₄", "precursor": "Hf(NMe₂)₄ [tetrakis(dimethylamido)hafnium]", "inhibitor": "SiMe₂(C₂H₄CF₃)(NMe₂) [(dimethylamino)dimethyl(3,3,3-trifluoropropyl)silane]", "series": ["Selective deposition: Hf(NMe₂)₄ [tetrakis(dimethylamido)hafnium], after each inhibitor, on two surfaces. The first is bare W(110), and the second is amorphous Si₃N₄ with 4.3 NH₂ and 4.3 NH per nm²"], "method": "Plane-wave PAW DFT, on periodic slabs. Learned potentials quenched any glass and proposed the poses and paths, and r²SCAN+rVV10 refined the lowest, so it gives the structures, bond lengths and charges. The other functionals' energies are single points on those structures, with hybrids only where the slab has a gap. A lower pose or path may exist, and only a few sorts of first reaction were searched. On a layer those were up to three sorts at what is left of the surface, and one attack on the inhibitor.", "known_errors": "Such calculations failed our test of whether they predict a measured selectivity. A kinetic rule, which we fixed beforehand, turned their energies into a call of growth on one surface, on the other, or with no selectivity. It was right for 22 of 50 published cases (44%), where always saying “no selectivity” is right for 25. Of the 25 selective cases it got 6 and had 3 backwards, and it called 9 of the other 25 selective. Where all the functionals agreed it was right for 19 of 38. On 24 further cases it got 11, as does that same guess. This tests the slabs, the energies and that rule together, and says nothing of any one energy's accuracy. The simpler comparisons of rates that are given here weren't tested themselves, and neither they nor the methods' agreement should be read as a forecast of whether or where a film grows. Each surface is one small, ideal patch, which is taken to stay as it is. A rate is that of the most reactive site that was found, however scarce, so a face with few such sites can seem as reactive as one with many. Steps, grain boundaries, dirt, later reactions, the precursor's decomposition in the gas and the growth of nuclei are left out, so a ratio of first steps' rates isn't a film's selectivity. This method's transition states missed our check against measurements: r²SCAN+rVV10 put 18 of 19, mostly of small molecules on silicon and metals, lower against the gas than experiments do, and was off by 0.38 eV on average (76% of their mean size, or 3.7 decades in a rate at 250 °C), and rev-vdW-DF2 by 0.30 eV (59%). A second check judged r²SCAN+rVV10's mean errors by pass marks that we fixed beforehand. Its measurements are mostly of small molecules, and its desorptions mostly of weakly bound ones, near 200 K. The 55 free-energy barriers to desorption from metals were 22% off, mostly too high, which passes, but is no better than guessing one value for all (rev-vdW-DF2 was 30% off, mostly too low, and misses). Without Au and Ag r²SCAN+rVV10's error is 32%, which would miss. The 31 on bare oxides and graphite were 18% off, which passes (rev-vdW-DF2 was 29% off, and misses). The 20 prefactors of desorption were 1.5 decades off, mostly too high, which only just passes, but is no better than guessing one value for all. The 16 free-energy barriers to a first reaction on metals were 26% off, mostly too low, which misses (rev-vdW-DF2 was 26% off, mostly too low, and misses). The 14 free-energy barriers to a layer's decomposition on metals were 51% off, mostly too high, which misses, and is no better than guessing one value for all (rev-vdW-DF2 was 50% off, and misses). The worst was four times too high, in a perfect layer that left its fragments no free site, and 3 more layers gave no value. The 10 chances that a precursor reacts at a collision were 4.2 decades off, too high in 8, which misses, and is no better than guessing one value for all (rev-vdW-DF2 was 4.0 decades off, too high in 8, and misses). About half of those references are our estimates from the dose that saturates a face, whereas the calculation is for its best site. The 12 chances that H₂ or CH₄ reacts at a collision with a metal were 1.6 decades off, too high in 12, which passes (rev-vdW-DF2 was 1.0 decades off, too high in 10, and passes). The 43 full layers' densities were 27% off, which misses. On metals the outcome was right for 42 of 43 molecules that react on heating, and 18 of 27 that leave whole, which misses. Another 5 of its slowest cases hadn't ended. No rate was checked for a precursor of Mo, Ru or Hf, on a native oxide, or for any precursor on a layer. The Si₃N₄ slab isn't in its lowest form. The values here count from the slab as it was prepared, unless they say otherwise.", "definitions": "Energies are electronic ones, in eV, with no zero-point term. A binding energy, a top and a reaction energy count from the surface and the molecule apart, and are negative where they lie lower. A reaction's top is its highest saddle, or what stands in for one, and its products may lie higher still. Its barrier is that top above the whole molecule's bound state, as it's given. No barrier was searched between that state and the gas or a path's start, so the desorption barrier is taken as the binding's size. A reaction's values are those of the site where its path was followed, and its product may lie lower at another. A table of the fastest reaction's rates takes each method's own fastest at each temperature. But on a layer each reaction's way in from the gas was followed too, and gives the top where it's the harder step. A layer's loss counts from the intact layer, with any co-reactant apart. It's that of one of the better-held molecules, so a weaker one may go sooner, and the last ones later. A method that has no value for it is given r²SCAN+rVV10's in the fates. Those and the uptakes are a freshly dosed layer's, before any co-reactant. A star marks what is bound to the surface, and ·H a molecule or ligand that has taken up a hydrogen.", "rates": {"about": "Rates are by transition-state theory, from each named method's energies on r²SCAN+rVV10's structures, with a value for each temperature. The spread is the range of the methods' logarithms. rev-vdW-DF2 and optB88-vdW are close kin, so their agreement shows little. Gases are ideal, with their translation, rigid rotation, symmetry number and spin. Calculated vibrations are r²SCAN+rVV10's harmonic ones, of the whole molecule and of the surface's light atoms that it engages. A small imaginary one counts as real, and any under 50 cm⁻¹ is raised to that. Estimated vibrations come from a rule of ours, which turns a gas's rigid motions into soft vibrations and is fitted to calculated ones, so their prefactors are only typical ones. On 919 calculated states, most of them outside that fit, it misses the free energy's thermal part by 12% on average (about 13-fold in a rate at 280 °C), and by far more with bulky ligands, so it's shifted to match a like calculated state where there is one. For a bulky precursor that is bonded or reacting on an insulator's layer, that shift instead comes from fits of ours to how tightly its structure is held, made on about 4,000 calculated states. With each face left out in turn, they miss those states' thermal part by 5% on average (about threefold in a rate at 250 °C). They're less sure in the most crowded states, and at a top that is no saddle. On a conductor's layer the same fits are used, and are less sure, since they were made on insulators. They're corrected there by half of their mean miss on the clean face, for that precursor or else for others. Every site is taken to cover 0.2 nm², to match the calculated one, to ignore its neighbours and to trap each molecule that strikes it while it's empty. Desorption follows from that by detailed balance. “At once” marks a constant over kT/h, about 10¹³ s⁻¹, where this theory fails and no spread is given. A reaction's rate is how fast an unreacted site is converted for good, if that were its only reaction. A product can fall back until its by-product leaves, or until a further step uses it up, which is assumed to take a second. Only the time that a site spends unreacted is counted, so a rate can exceed that step's. An H atom that splits off an arriving molecule on a metal is assumed not to return. The rate includes the wait for a molecule, so it can't exceed the collisions, and methods that all reach that limit may still differ on the barrier. Tunnelling, other conformers and a weakly bound molecule's free gliding are left out, so the spread isn't the whole error. These are single steps on an ideal face, and not rates of growth.", "celsius": [150, 250, 350], "pressures_Pa": {"precursor": 10, "inhibitor": 100}}, "surfaces": {"W(110)": {"is": "bare W(110)", "work_function_eV": {"r²SCAN+rVV10": 4.99}}, "Si₃N₄": {"is": "amorphous Si₃N₄ with 4.3 NH₂ and 4.3 NH per nm²", "note": "This is one patch of 1.2 nm² of one glass, whose sites differ from each other and from other patches'. Its top has tetrahedra that share an edge, which may be unusually reactive.", "slab's_band_edges_from_the_vacuum_eV": {"r²SCAN+rVV10": {"highest_filled": -4.53, "lowest_empty": -0.76}, "HSE06-D3(BJ)": {"highest_filled": -5.15, "lowest_empty": -0.75}}}}, "precursor_on_the_clean_surfaces": {"W(110)": {"cell": "1.13 nm², 64 atoms before the gas, 3×3 k-points and 510 eV", "whole_molecule": {"held_by": "3 bonds between its Hf and the face's W and 3 bonds between its N and the face's W", "shortest_distances_Å": {"its Hf to the face's W": 2.97, "its N to the face's W": 2.3}, "its_most_stretched_bond": "Hf–N, by 7%", "bader_charge_of_the_bound_molecule_e": -0.37, "binding_energy_eV": {"r²SCAN+rVV10": -4.02, "rev-vdW-DF2": -3.41, "optB88-vdW": -3.36, "spread": "0.66 eV (16%)"}, "vibrations": "calculated", "desorption": {"log10_prefactor_per_second_at_250_C": 23.8, "log10_rate_constant_per_second": {"r²SCAN+rVV10": [-23.7, -14.6, -8.5], "rev-vdW-DF2": [-16.6, -8.8, -3.6], "optB88-vdW": [-15.9, -8.3, -3.2], "spread": [7.8, 6.3, 5.3]}}}, "fastest_reaction_by_r²SCAN+rVV10_at_250_C": {"equation": "Hf(NMe₂)₄ → C₈H₂₃HfN₄* + H*, by C–H scission", "sort": "scission of one of its C–H bonds", "lengths_at_its_top_Å": {"C–H, parting": 1.48}, "bader_charge_of_the_gas's_atoms_at_its_end_e": -1.24, "barrier_eV": {"r²SCAN+rVV10": 0.4, "rev-vdW-DF2": 0.37, "optB88-vdW": 0.44, "spread": "0.07 eV (18%)"}, "top_eV": {"r²SCAN+rVV10": -3.62, "rev-vdW-DF2": -3.04, "optB88-vdW": -2.92, "spread": "0.70 eV (19%)"}, "reaction_energy_eV": {"r²SCAN+rVV10": -4.89, "rev-vdW-DF2": -4.13, "optB88-vdW": -3.96, "spread": "0.93 eV (19%)"}, "vibrations": "calculated", "log10_prefactor_per_second_at_250_C": 13.2}, "log10_rate_of_the_fastest_reaction_per_site_per_second": {"r²SCAN+rVV10": [4.1, 4.1, 4.0], "rev-vdW-DF2": [4.1, 4.1, 4.0], "optB88-vdW": [4.1, 4.1, 4.0], "spread": [0.0, 0.0, 0.0]}, "other_reactions": [{"equation": "Hf(NMe₂)₄ → Hf(NMe₂)₃* + NMe₂*", "doubts": ["Some of these results are doubtful; see the notes after them."], "r²SCAN+rVV10": {"top_eV": -3.58, "reaction_energy_eV": -4.24}, "notes_on_the_results": {"doubts": ["At 250 °C its product mostly falls back.", "One of its bonds parts where no saddle was located, so its saddle is that of another stage."]}}]}, "Si₃N₄": {"cell": "1.16 nm², 105 atoms before the gas, 1×1 k-points and 510 eV", "doubts": ["Some of these results are doubtful; see the notes after them."], "whole_molecule": {"held_by": "1 bond between its N and the face's Si and 2 bonds between its Hf and the face's N", "shortest_distances_Å": {"its N to the face's Si": 1.94, "its Hf to the face's N": 2.43}, "its_most_stretched_bond": "Hf–N, by 20%", "bader_charge_of_the_bound_molecule_e": -0.08, "binding_energy_eV": {"r²SCAN+rVV10": -1.25, "rev-vdW-DF2": -0.98, "optB88-vdW": -1.29, "HSE06-D3(BJ)": -1.34, "ωB97M-V": -1.46, "spread": "0.48 eV (38%)"}, "vibrations": "calculated", "desorption": {"log10_prefactor_per_second_at_250_C": 23.6, "log10_rate_constant_per_second": {"r²SCAN+rVV10": [10.5, 13.0, "at once"], "rev-vdW-DF2": ["at once", "at once", "at once"], "optB88-vdW": [9.9, 12.6, "at once"], "HSE06-D3(BJ)": [9.3, 12.1, "at once"], "ωB97M-V": [7.9, 10.9, 13.0]}}}, "fastest_reaction_by_r²SCAN+rVV10_at_250_C": {"equation": "N–H* + Hf(NMe₂)₄ → N–Hf(NMe₂)₃* + HNMe₂", "doubts": ["Some of these results are doubtful; see the notes after them."], "sort": "exchange of its NMe₂ with the face's N–H", "lengths_at_its_top_Å": {"N–H, parting": 1.32, "H–N, forming": 1.27, "Hf–N, forming": 2.56}, "barrier_eV": {"r²SCAN+rVV10": 0.34, "rev-vdW-DF2": 0.35, "optB88-vdW": 0.35, "HSE06-D3(BJ)": 0.41, "ωB97M-V": 0.47, "spread": "0.13 eV (38%)"}, "top_eV": {"r²SCAN+rVV10": -0.91, "rev-vdW-DF2": -0.63, "optB88-vdW": -0.94, "HSE06-D3(BJ)": -0.93, "ωB97M-V": -0.99, "spread": "0.36 eV (40%)"}, "reaction_energy_with_the_by_product_in_the_gas_eV": {"r²SCAN+rVV10": -0.33, "rev-vdW-DF2": -0.21, "optB88-vdW": -0.4, "HSE06-D3(BJ)": -0.52, "ωB97M-V": -0.39, "spread": "0.31 eV (94%)"}, "the_same_with_the_product_settled_to_a_lower_form_which_the_rates_do_not_use_eV": {"r²SCAN+rVV10": -1.11, "rev-vdW-DF2": -0.92, "optB88-vdW": -1.14, "HSE06-D3(BJ)": -1.28, "ωB97M-V": -1.27, "spread": "0.36 eV (32%)"}, "desorption_barrier_of_the_by_product_eV": {"r²SCAN+rVV10": 0.65, "rev-vdW-DF2": 0.51, "optB88-vdW": 0.64, "HSE06-D3(BJ)": 0.53, "ωB97M-V": 0.73, "spread": "0.22 eV (34%)"}, "vibrations": "calculated", "log10_prefactor_per_second_at_250_C": 13.1, "notes_on_the_results": {"doubts": ["A neighbouring proton served, and at the path's end its group hasn't got the reacting group's own in return.", "On its path the molecule comes near its periodic image, so the values include that contact."]}}, "log10_rate_of_the_fastest_reaction_per_site_per_second": {"r²SCAN+rVV10": [3.3, 1.8, 0.5], "rev-vdW-DF2": [0.6, -0.8, -1.7], "optB88-vdW": [3.8, 2.1, 0.8], "HSE06-D3(BJ)": [3.8, 2.1, 0.7], "ωB97M-V": [3.9, 2.6, 1.1], "spread": [3.3, 3.4, 2.8]}, "other_reactions": [{"equation": "Hf(NMe₂)₄ → HfC₈H₂₄N₄*, with new covalent bonds, with further changes of bonds", "doubts": ["Some of these results are doubtful; see the notes after them."], "r²SCAN+rVV10": {"top_eV": 0.07, "reaction_energy_eV": -2.14}, "notes_on_the_results": {"doubts": ["Bonds other than its own changed too, and the energies include that.", "Its reaction energy is that of a lower form of the product, to which no way was calculated."]}}], "notes_on_the_results": {"doubts": ["The bound molecule has a bond far longer than in the gas (Hf–N, by 20%), so it's only loosely called whole."]}}}, "inhibitor_on_the_clean_surfaces": {"W(110)": {"cell": "1.13 nm², 64 atoms before the gas, 3×3 k-points and 570 eV", "whole_molecule": {"held_by": "1 bond between its N and the face's W", "shortest_distances_Å": {"its N to the face's W": 2.43}, "its_most_stretched_bond": "Si–N, by 6%", "bader_charge_of_the_bound_molecule_e": -0.14, "binding_energy_eV": {"r²SCAN+rVV10": -1.53, "rev-vdW-DF2": -1.21, "optB88-vdW": -1.3, "spread": "0.32 eV (21%)"}, "vibrations": "calculated", "desorption": {"log10_prefactor_per_second_at_250_C": 20.1, "log10_rate_constant_per_second": {"r²SCAN+rVV10": [2.3, 5.7, 8.0], "rev-vdW-DF2": [6.1, 8.8, 10.6], "optB88-vdW": [5.0, 7.9, 9.9], "spread": [3.8, 3.1, 2.6]}}}, "fastest_reaction_by_r²SCAN+rVV10_at_250_C": {"equation": "SiMe₂(C₂H₄CF₃)(NMe₂) → C₇H₁₅F₃NSi* + H*, by C–H scission", "doubts": ["Some of these results are doubtful; see the notes after them."], "sort": "scission of one of its C–H bonds", "lengths_at_its_top_Å": {"C–H, parting": 1.38}, "bader_charge_of_the_gas's_atoms_at_its_end_e": -1.13, "barrier_eV": {"r²SCAN+rVV10": 0.32, "rev-vdW-DF2": 0.34, "optB88-vdW": 0.43, "spread": "0.11 eV (34%)"}, "top_eV": {"r²SCAN+rVV10": -1.22, "rev-vdW-DF2": -0.87, "optB88-vdW": -0.87, "spread": "0.35 eV (29%)"}, "reaction_energy_eV": {"r²SCAN+rVV10": -2.58, "rev-vdW-DF2": -2.12, "optB88-vdW": -2.06, "spread": "0.52 eV (20%)"}, "vibrations": "calculated", "log10_prefactor_per_second_at_250_C": 12.3, "notes_on_the_results": {"doubts": ["Its reaction energy is that of a lower form of the product, to which no way was calculated."]}}, "log10_rate_of_the_fastest_reaction_per_site_per_second": {"r²SCAN+rVV10": [5.3, 5.2, 5.2], "rev-vdW-DF2": [5.3, 5.2, 4.8], "optB88-vdW": [5.3, 5.2, 4.8], "spread": [0.0, 0.0, 0.4]}, "other_reactions": [{"equation": "SiMe₂(C₂H₄CF₃)(NMe₂) → SiMe₂(C₂H₄CF₃)* + NMe₂*", "doubts": ["Some of these results are doubtful; see the notes after them."], "r²SCAN+rVV10": {"top_eV": -0.93, "reaction_energy_eV": -2.55}, "notes_on_the_results": {"doubts": ["Another proposed path, which might be lower, came to nothing in DFT.", "On its path the molecule comes near its periodic image, so the values include that contact.", "Its reaction energy is that of a lower form of the product, to which no way was calculated."]}}, {"equation": "SiMe₂(C₂H₄CF₃)(NMe₂) → SiC₆H₁₃NF₃* + CH₃*", "doubts": ["Some of these results are doubtful; see the notes after them."], "r²SCAN+rVV10": {"top_eV": -0.74, "reaction_energy_eV": -3.19}, "notes_on_the_results": {"doubts": ["Its reaction energy is that of a lower form of the product, to which no way was calculated."]}}]}, "Si₃N₄": {"cell": "1.16 nm², 105 atoms before the gas, 1×1 k-points and 570 eV", "whole_molecule": {"held_by": "1 hydrogen bond between its N and the face's H and 1 hydrogen bond between its F and the face's H", "shortest_distances_Å": {"its N to the face's H": 2.18, "its F to the face's H": 2.12}, "bader_charge_of_the_bound_molecule_e": -0.03, "binding_energy_eV": {"r²SCAN+rVV10": -0.9, "rev-vdW-DF2": -0.76, "optB88-vdW": -1.06, "HSE06-D3(BJ)": -0.9, "ωB97M-V": -0.96, "spread": "0.30 eV (33%)"}, "vibrations": "calculated", "desorption": {"log10_prefactor_per_second_at_250_C": 18.8, "log10_rate_constant_per_second": {"r²SCAN+rVV10": [9.4, 11.2, 12.4], "rev-vdW-DF2": [11.0, 12.5, "at once"], "optB88-vdW": [7.4, 9.6, 11.1], "HSE06-D3(BJ)": [9.3, 11.1, 12.3], "ωB97M-V": [8.6, 10.5, 11.8], "spread": [3.6, 2.9, null]}}}, "fastest_reaction_by_r²SCAN+rVV10_at_250_C": {"equation": "N–H* + SiMe₂(C₂H₄CF₃)(NMe₂) → N–SiMe₂(C₂H₄CF₃)* + HNMe₂", "sort": "exchange of its NMe₂ with the face's N–H", "lengths_at_its_top_Å": {"N–H, parting": 1.76, "H–N, forming": 1.06, "Si–N, forming": 2.52}, "barrier_eV": {"r²SCAN+rVV10": 1.38, "rev-vdW-DF2": 1.31, "optB88-vdW": 1.36, "HSE06-D3(BJ)": 1.36, "ωB97M-V": 1.4, "spread": "0.09 eV (7%)"}, "top_eV": {"r²SCAN+rVV10": 0.49, "rev-vdW-DF2": 0.55, "optB88-vdW": 0.3, "HSE06-D3(BJ)": 0.46, "ωB97M-V": 0.44, "spread": "0.25 eV (51%)"}, "reaction_energy_with_the_by_product_in_the_gas_eV": {"r²SCAN+rVV10": -0.58, "rev-vdW-DF2": -0.49, "optB88-vdW": -0.68, "HSE06-D3(BJ)": -0.67, "ωB97M-V": -0.64, "spread": "0.19 eV (33%)"}, "desorption_barrier_of_the_by_product_eV": {"r²SCAN+rVV10": 0.44, "rev-vdW-DF2": 0.36, "optB88-vdW": 0.47, "HSE06-D3(BJ)": 0.49, "ωB97M-V": 0.46, "spread": "0.13 eV (30%)"}, "vibrations": "calculated", "log10_prefactor_per_second_at_250_C": 11.0}, "log10_rate_of_the_fastest_reaction_per_site_per_second": {"r²SCAN+rVV10": [-9.7, -8.4, -7.5], "rev-vdW-DF2": [-10.5, -9.0, -8.0], "optB88-vdW": [-7.5, -6.6, -6.0], "HSE06-D3(BJ)": [-9.3, -8.1, -7.2], "ωB97M-V": [-9.1, -7.9, -7.1], "spread": [3.0, 2.4, 2.0]}}}, "inhibitor_layers": {"W(110)": {"form": "a layer of SiC₆H₁₃NF₃ and CH₃ from SiMe₂(C₂H₄CF₃)(NMe₂), held by Si–W and N–W bonds (SiMe₂(C₂H₄CF₃)(NMe₂) → SiC₆H₁₃NF₃* + CH₃*)", "molecules_in_the_cell": 2, "molecules_per_nm2": 1.3, "height_Å": 6.5, "bonds_to_the_face_of_its_largest_fragment": {"Si–W": {"for_each_molecule": 2.5, "mean_Å": 2.72}, "N–W": {"for_each_molecule": 1.0, "mean_Å": 2.27}}, "share_of_the_face_hidden_from_above": 0.82, "widest_opening_from_above_Å": 2.2, "widest_opening_with_one_missing_Å": 6.1, "energy_of_adding_the_first_eV": {"r²SCAN+rVV10": -3.08, "rev-vdW-DF2": -2.64, "optB88-vdW": -2.53, "spread": "0.55 eV (18%)"}, "loss_by_heat": {"equation": "C₆H₁₃F₃NSi* → CH₃* + C₅H₁₀F₃NSi*", "doubts": ["Only the scission of one of each molecule's Si–C bonds was searched. Its other bonds may part far sooner.", "Some of these results are doubtful; see the notes after them."], "top_eV": {"r²SCAN+rVV10": 0.93, "rev-vdW-DF2": 0.88, "optB88-vdW": 0.89, "spread": "0.05 eV (5%)"}, "reaction_energy_eV": {"r²SCAN+rVV10": 0.66, "rev-vdW-DF2": 0.62, "optB88-vdW": 0.64, "spread": "0.04 eV (6%)"}, "vibrations": "calculated and estimated", "log10_rate_of_crossing_its_top_per_molecule_per_second": {"r²SCAN+rVV10": [2.2, 4.3, 5.7], "rev-vdW-DF2": [2.7, 4.7, 6.0], "optB88-vdW": [2.7, 4.6, 6.0], "spread": [0.5, 0.4, 0.3]}, "notes_on_the_results": {"doubts": ["By r²SCAN+rVV10 at 250 °C its product mostly falls back, so its rate of crossing is an upper limit on its decomposing by this path.", "In C₆H₁₃F₃NSi* → CH₃* + C₅H₁₀F₃NSi* nothing was followed to the gas. Its products lie where the path ended, which may be far above their lowest places. So the molecule may decompose nearly as fast as it crosses that top."]}}}, "Si₃N₄": {"no_layer": "No layer was built, since by r²SCAN+rVV10 the whole molecule leaves within a second even at 100 °C, and no reaction that was found would leave a lasting product within an hour at 1 kPa and up to 400 °C."}}, "precursor_on_a_full_layer": {"W(110)": {"note": "These take the layer as given, though r²SCAN+rVV10 doesn't show it to stay at 150 or 250 or 350 °C.", "cell": "1.48 nm², with 140 atoms in the slab and its layer, 2×2 k-points and a cutoff of 570 eV", "doubts": ["Some of these results are doubtful; see the notes after them."], "whole_molecule": {"held_by": "no bond or hydrogen bond, going by distances", "shortest_distances_Å": {"its H to an inhibitor's H": 1.99}, "height_of_its_Hf_above_the_undisturbed_layer's_highest_heavy_atom_Å": -1.7, "bader_charge_of_the_bound_molecule_e": 0.0, "binding_energy_eV": {"r²SCAN+rVV10": -1.13, "rev-vdW-DF2": -0.96, "optB88-vdW": -1.38, "spread": "0.42 eV (37%)"}, "vibrations": "estimated", "desorption": {"log10_prefactor_per_second_at_250_C": 19.1, "log10_rate_constant_per_second": {"r²SCAN+rVV10": [7.0, 9.3, 10.9], "rev-vdW-DF2": [9.0, 10.9, 12.2], "optB88-vdW": [3.9, 6.9, 8.8], "spread": [5.1, 4.0, 3.4]}}}, "fastest_reaction_by_r²SCAN+rVV10_at_250_C": {"equation": "Hf(NMe₂)₄ → C₈H₂₃HfN₄* + H*, by C–H scission", "doubts": ["Some of these results are doubtful; see the notes after them."], "sort": "scission of one of its C–H bonds", "lengths_at_its_top_Å": {"C–H, parting": 1.71}, "barrier_eV": {"r²SCAN+rVV10": 0.59, "rev-vdW-DF2": 0.62, "optB88-vdW": 0.69, "spread": "0.10 eV (17%)"}, "top_eV": {"r²SCAN+rVV10": -0.54, "rev-vdW-DF2": -0.34, "optB88-vdW": -0.7, "spread": "0.36 eV (67%)"}, "reaction_energy_eV": {"r²SCAN+rVV10": -1.25, "rev-vdW-DF2": -0.83, "optB88-vdW": -0.95, "spread": "0.42 eV (34%)"}, "vibrations": "estimated", "log10_prefactor_per_second_at_250_C": 11.5, "notes_on_the_results": {"doubts": ["By r²SCAN+rVV10 at 250 °C its H could return within a second, so its rate holds only if that H is carried off.", "Its saddle wasn't followed down to the reactants and the products.", "The search moved inhibitors by up to 1.8 Å across the face, and the energies include that. No barrier to those moves was calculated, so the layer may block more than this shows."]}}, "log10_rate_of_the_fastest_reaction_per_site_per_second": {"r²SCAN+rVV10": [3.7, 2.4, 1.5], "rev-vdW-DF2": [1.5, 0.5, -0.2], "optB88-vdW": [4.1, 3.7, 2.7], "spread": [2.6, 3.2, 2.9]}, "other_reactions": [{"equation": "Hf(NMe₂)₄ → Hf(NMe₂)₃* + NMe₂*", "doubts": ["Some of these results are doubtful; see the notes after them."], "r²SCAN+rVV10": {"top_eV": -0.42, "reaction_energy_eV": -0.81}, "notes_on_the_results": {"doubts": ["At 250 °C its product mostly falls back.", "Its saddle wasn't followed down to the reactants and the products.", "The search moved inhibitors by up to 1.9 Å across the face, and the energies include that. No barrier to those moves was calculated, so the layer may block more than this shows."]}}, {"equation": "[C₆H₁₃F₃NSi]* + Hf(NMe₂)₄ → NMe₂* + [C₆H₁₃F₃NSi]Hf(NMe₂)₃*, where the inhibitor's group is in square brackets, and the product has changes beyond this equation (1 C–H bond parted)", "doubts": ["Some of these results are doubtful; see the notes after them."], "r²SCAN+rVV10": {"top_eV": 1.46, "reaction_energy_eV": -0.6}, "notes_on_the_results": {"doubts": ["Its saddle wasn't followed down to the reactants and the products.", "The search met a form of the layer that lies 0.26 eV below the one that it was given, and its energies count from that.", "Other bonds changed too, or an inhibitor was pushed up, and the energies include that."]}}], "notes_on_the_results": {"doubts": ["The search moved inhibitors by up to 1.7 Å across the face, and the energies include that. No barrier to those moves was calculated, so the layer may block more than this shows."]}}}, "precursor_on_a_layer_with_one_molecule_missing": {"W(110)": {"note": "These take the layer as given, though r²SCAN+rVV10 doesn't show it to stay at 150 or 250 or 350 °C.", "cell": "1.48 nm², with 112 atoms in the slab and its layer, 2×2 k-points and a cutoff of 570 eV", "not_searched": ["No further reaction was searched, since in the learned potential the precursor reacts freely with the face itself."], "whole_molecule": {"held_by": "bonding of its Hf to the face's W and bonding of its N to the face's W", "shortest_distances_Å": {"its N to the face's W": 2.28, "its Hf to the face's W": 2.94}, "height_of_its_Hf_above_the_undisturbed_layer's_highest_heavy_atom_Å": -2.3, "bader_charge_of_the_bound_molecule_e": -0.36, "binding_energy_eV": {"r²SCAN+rVV10": -2.94, "rev-vdW-DF2": -2.42, "optB88-vdW": -2.51, "spread": "0.52 eV (18%)"}, "vibrations": "estimated", "desorption": {"log10_prefactor_per_second_at_250_C": 24.4, "log10_rate_constant_per_second": {"r²SCAN+rVV10": [-9.8, -3.3, 1.1], "rev-vdW-DF2": [-3.6, 1.7, 5.4], "optB88-vdW": [-4.7, 0.9, 4.6], "spread": [6.2, 5.0, 4.3]}}}, "fastest_reaction_by_r²SCAN+rVV10_at_250_C": {"equation": "Hf(NMe₂)₄ → C₈H₂₃HfN₄* + H*, by C–H scission", "sort": "scission of one of its C–H bonds", "lengths_at_its_top_Å": {"C–H, parting": 1.48}, "barrier_eV": {"r²SCAN+rVV10": 0.39, "rev-vdW-DF2": 0.38, "optB88-vdW": 0.44, "spread": "0.06 eV (15%)"}, "top_eV": {"r²SCAN+rVV10": -2.55, "rev-vdW-DF2": -2.04, "optB88-vdW": -2.07, "spread": "0.51 eV (20%)"}, "reaction_energy_eV": {"r²SCAN+rVV10": -3.84, "rev-vdW-DF2": -3.23, "optB88-vdW": -3.24, "spread": "0.61 eV (16%)"}, "vibrations": "estimated", "log10_prefactor_per_second_at_250_C": 13.3}, "log10_rate_of_the_fastest_reaction_per_site_per_second": {"r²SCAN+rVV10": [4.1, 4.1, 4.0], "rev-vdW-DF2": [4.1, 4.1, 4.0], "optB88-vdW": [4.1, 4.1, 4.0], "spread": [0.0, 0.0, 0.0]}}}, "comparison": {"about": "These are calculated steps on ideal slabs, and no forecast of whether or where a film grows, even where the methods agree. A rule that we built on such steps called 22 of 50 published cases of selective deposition rightly (44%), where always saying “no selectivity” gets 25. What follows comes from the same states as the rates above. The precursor's uptake is how often an empty site gains it for at least a second. Where the bound molecule stays that long, every collision is assumed to count, less any that a calculated saddle before that state turns back. Otherwise it's the collisions times the chance of its likeliest reaction that leaves its central atom there. It has a range where a product can fall back or carry that atom off, or where the whole molecule, if it ignored its neighbours, would fill most sites but leaves within a second, as the further step that uses that state up takes a second or no time. Where r²SCAN+rVV10 has a by-product leave within that second, its calculated exit is the further step, and gives no range. By our own criterion the inhibitor stays where a lone molecule takes the layer's form within 100 s at 100 Pa, and then can't return to the gas within a second. A form that loses an H to a metal, or an acidic one to a bare metallic nitride's N or a metal's adsorbed O (whose hop to the metal is assumed), stays instead unless it's over 0.2 eV uphill in free energy, with that H adsorbed or gone as H₂ at 0.1 Pa, and always where we lack the H's energy. The layer is then taken to be complete, unless heat removes one of its molecules, or takes one over the top of a scission on a metal (other than a β hydrogen's), within a second, which may only thin it, and the precursor then has no rate. Nor has it where a form that wouldn't last crosses such a top, or loses one of two fragments other than H, sooner than it returns to the gas. Otherwise, where no form stays the surface is taken to be clean, though a few molecules may still break there, and where only another form does, whose layer wasn't calculated, the precursor has no rate. A layer is full by our own cut-off on what a further molecule gains, and a missing molecule's site is as it was before the inhibitor came. Further bonds, cross-links and reactions of a molecule's leftover ligands are left out, and only a few sorts of loss were searched. A form that has given off a by-product is assumed not to return, though on a hydroxylated oxide it might, by taking a neighbouring OH's proton.", "the_inhibitor's_fate": {"W(110)": {"note": "These leave out a possible way of decomposing, which wasn't searched.", "r²SCAN+rVV10": ["thins or decomposes", "thins or decomposes", "thins or decomposes"], "rev-vdW-DF2": ["thins or decomposes", "thins or decomposes", "thins or decomposes"], "optB88-vdW": ["thins or decomposes", "thins or decomposes", "thins or decomposes"]}, "Si₃N₄": {"r²SCAN+rVV10": ["reacts too slowly to stay", "reacts too slowly to stay", "reacts too slowly to stay"], "rev-vdW-DF2": ["reacts too slowly to stay", "reacts too slowly to stay", "reacts too slowly to stay"], "optB88-vdW": ["reacts too slowly to stay", "reacts too slowly to stay", "reacts too slowly to stay"], "HSE06-D3(BJ)": ["reacts too slowly to stay", "reacts too slowly to stay", "reacts too slowly to stay"], "ωB97M-V": ["reacts too slowly to stay", "reacts too slowly to stay", "reacts too slowly to stay"]}}, "log10_of_the_precursor's_uptake_on_W(110)_over_that_on_Si₃N₄": {"without the inhibitor": {"r²SCAN+rVV10": [0.8, 2.3, 3.5], "rev-vdW-DF2": [3.5, 4.9, 5.8], "optB88-vdW": [0.3, 1.9, 3.3], "spread": [3.2, 3.0, 2.5]}}, "at_250_C": {"the inhibitor": "By r²SCAN+rVV10, on W(110) the inhibitor thins or decomposes, and on Si₃N₄ it reacts too slowly to stay. On W(110) heat breaks up a better-held molecule of the layer in very roughly 10^-4 s (C₆H₁₃F₃NSi* → CH₃* + C₅H₁₀F₃NSi*, +0.7 eV), though its fragments may rejoin. What that leaves can differ from the calculated gap. On W(110) the layer's form comes from a reaction in which its Si–C bond parts, but a lone molecule mostly reacts by scission of one of its C–H bonds, from which no way to that form was calculated.", "without the inhibitor": "By r²SCAN+rVV10, on W(110) the precursor binds by 4.0 eV and stays, and is assumed to be taken up at every collision, which is an upper limit, as any barrier on its way in is left out. On Si₃N₄ the precursor is taken up by reacting (N–H* + Hf(NMe₂)₄ → N–Hf(NMe₂)₃* + HNMe₂), at about 10^2 s⁻¹. Its calculated uptake is at least tenfold faster on W(110) by all 3 methods. It's over 1 s⁻¹ on both by r²SCAN+rVV10 and optB88-vdW."}}, "run_times": {"about": "Measured hours of all the calculations that this pair draws on, most of which other records share. A card is a GPU.", "programs": ["dft", "dft", "PET-MAD-S 1.6.0", "simple-dftd3 1.7"], "r²SCAN+rVV10": {"core_hours": 1732.63}, "rev-vdW-DF2": {"core_hours": 172.41}, "optB88-vdW": {"core_hours": 172.73}, "HSE06-D3(BJ)": {"core_hours": 6.61, "card_hours": 0.05}, "ωB97M-V": {"core_hours": 34.95, "card_hours": 0.09}, "searches, and other runs": {"core_hours": 331.08, "card_hours": 0.18}}}